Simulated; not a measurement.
{"series": "on α-cristobalite SiO₂(101) with 4.9 single silanols per nm²: a precursor of Si binds at O–H and loses OMe as MeOH, helped by one MeNH₂ from the gas, which passes the proton on", "what_changes": "the rest of the precursor", "about": "These values are gathered from the members' own records, and the series may have further members that aren't given here. A pair of members is compared in the methods that have both. The methods disagree on it if two put it in opposite orders, each by more than any stated margin, and it's otherwise too close to tell if one is within that margin. Signs are counted likewise. A percentage is null where the mean size is within the margin. Agreement between methods doesn't show that they're right.", "quantities": [{"quantity": "the barrier from the lowest earlier minimum on the surface to the saddle, in eV", "methods_and_checks": ["Plane-wave PAW DFT on slabs in VASP 6.6.1, with no zero-point terms. A learned potential proposed the structures, r²SCAN+rVV10 converged them, and any other method is a single point on those. This sort of step missed our check against measurements. Against 4 measured apparent activation energies, of silanes with silica's OH and of water with Al–CH₃, with zero-point terms added, r²SCAN+rVV10 was off by 0.27 eV on average (31% of their mean size), and too low in 2. On the same structures the error was 0.26 eV (30%) in HSE06-D3(BJ), 0.28 eV (33%) in rev-vdW-DF2, 0.48 eV (56%) in RPBE. Of 5 differences over 0.3 eV between those cases, r²SCAN+rVV10 had the right sign in 3, and was off by 0.45 eV (55%) on average. One reference was measured in supercritical CO₂, and one is our slope through two measured rates. No barrier of a metal precursor, or on a nitride, was checked. As a rough test of energies, one molecule's ligand exchanges in r²SCAN+rVV10 released this share of a whole cycle's measured heat, which includes the film's condensation: 72% for Al₂O₃. These checks, and any counts of repeated searches, are from calculations in our DFT code, another code. On our DFT code's structures for 81 cases, VASP's barriers and energies differed from that code's by a mean 0.016 eV in r²SCAN+rVV10 (1.4% of their mean size), by 0.009 eV or less in HSE06-D3(BJ) and RPBE (under 1%), and by 0.031 eV in rev-vdW-DF2 (3%). In the 38 quickest of 64 cases that were repeated whole, r²SCAN+rVV10's values differed by a median 0.013 eV (1%). But three of those searches ended with another path or site, and had values up to fourfold, or 1.5 eV, apart. RPBE has no dispersion term, so can put a state that dispersion binds, as it does a large adsorbed molecule, far too high. The methods' agreement is therefore also counted without it. A value “on a cluster” is a hybrid's on the slab, corrected to the named method on a cluster that is cut from it, and so isn't independent of that hybrid's."], "members": [{"member": "Si(OMe)₄", "r²SCAN+rVV10": 0.38, "HSE06-D3(BJ)": 0.53, "rev-vdW-DF2": 0.38, "RPBE": 0.62, "ωB97M-V on a cluster": 0.47}, {"member": "SiMe(OMe)₃", "r²SCAN+rVV10": 0.58, "HSE06-D3(BJ)": 0.75, "rev-vdW-DF2": 0.64, "RPBE": 1.21, "ωB97M-V on a cluster": 0.76}], "agreement": {"margin": 0.03, "all methods but RPBE and ωB97M-V on a cluster": {"on_each_member's_sign": {"agree": 2, "disagree": 0}, "on_each_pair's_order": {"agree": 1, "disagree": 0}}, "all methods": {"on_each_member's_sign": {"agree": 2, "disagree": 0}, "on_each_pair's_order": {"agree": 1, "disagree": 0}}, "HSE06-D3(BJ) against r²SCAN+rVV10": {"on_each_member's_sign": {"agree": 2, "disagree": 0}, "on_each_pair's_order": {"agree": 1, "disagree": 0}, "mean_difference": 0.16, "mean_absolute_difference_as_percent_of_the_mean_size": 33.3, "mean_absolute_difference_in_changes_between_members_as_percent_of_their_mean_size": 10.0}, "rev-vdW-DF2 against r²SCAN+rVV10": {"on_each_member's_sign": {"agree": 2, "disagree": 0}, "on_each_pair's_order": {"agree": 1, "disagree": 0}, "mean_difference": 0.03, "mean_absolute_difference_as_percent_of_the_mean_size": 6.3, "mean_absolute_difference_in_changes_between_members_as_percent_of_their_mean_size": 30.0}, "RPBE against r²SCAN+rVV10": {"on_each_member's_sign": {"agree": 2, "disagree": 0}, "on_each_pair's_order": {"agree": 1, "disagree": 0}, "mean_difference": 0.435, "mean_absolute_difference_as_percent_of_the_mean_size": 90.6, "mean_absolute_difference_in_changes_between_members_as_percent_of_their_mean_size": 195.0}, "ωB97M-V on a cluster against r²SCAN+rVV10": {"on_each_member's_sign": {"agree": 2, "disagree": 0}, "on_each_pair's_order": {"agree": 1, "disagree": 0}, "mean_difference": 0.135, "mean_absolute_difference_as_percent_of_the_mean_size": 28.1, "mean_absolute_difference_in_changes_between_members_as_percent_of_their_mean_size": 45.0}}}, {"quantity": "the largest rise on the whole way from the reactants to the products, any desorption included, in eV", "methods_and_checks": ["Plane-wave PAW DFT on slabs in VASP 6.6.1, with no zero-point terms. A learned potential proposed the structures, r²SCAN+rVV10 converged them, and any other method is a single point on those. This sort of step missed our check against measurements. Against 4 measured apparent activation energies, of silanes with silica's OH and of water with Al–CH₃, with zero-point terms added, r²SCAN+rVV10 was off by 0.27 eV on average (31% of their mean size), and too low in 2. On the same structures the error was 0.26 eV (30%) in HSE06-D3(BJ), 0.28 eV (33%) in rev-vdW-DF2, 0.48 eV (56%) in RPBE. Of 5 differences over 0.3 eV between those cases, r²SCAN+rVV10 had the right sign in 3, and was off by 0.45 eV (55%) on average. One reference was measured in supercritical CO₂, and one is our slope through two measured rates. No barrier of a metal precursor, or on a nitride, was checked. As a rough test of energies, one molecule's ligand exchanges in r²SCAN+rVV10 released this share of a whole cycle's measured heat, which includes the film's condensation: 72% for Al₂O₃. These checks, and any counts of repeated searches, are from calculations in our DFT code, another code. On our DFT code's structures for 81 cases, VASP's barriers and energies differed from that code's by a mean 0.016 eV in r²SCAN+rVV10 (1.4% of their mean size), by 0.009 eV or less in HSE06-D3(BJ) and RPBE (under 1%), and by 0.031 eV in rev-vdW-DF2 (3%). In the 38 quickest of 64 cases that were repeated whole, r²SCAN+rVV10's values differed by a median 0.013 eV (1%). But three of those searches ended with another path or site, and had values up to fourfold, or 1.5 eV, apart. RPBE has no dispersion term, so can put a state that dispersion binds, as it does a large adsorbed molecule, far too high. The methods' agreement is therefore also counted without it. A value “on a cluster” is a hybrid's on the slab, corrected to the named method on a cluster that is cut from it, and so isn't independent of that hybrid's."], "members": [{"member": "Si(OMe)₄", "r²SCAN+rVV10": 1.54, "HSE06-D3(BJ)": 1.48, "rev-vdW-DF2": 1.48, "RPBE": 0.62, "ωB97M-V on a cluster": 1.42}, {"member": "SiMe(OMe)₃", "r²SCAN+rVV10": 1.27, "HSE06-D3(BJ)": 1.22, "rev-vdW-DF2": 1.24, "RPBE": 1.21, "ωB97M-V on a cluster": 1.25}], "agreement": {"margin": 0.03, "all methods but RPBE and ωB97M-V on a cluster": {"on_each_member's_sign": {"agree": 2, "disagree": 0}, "on_each_pair's_order": {"agree": 1, "disagree": 0}}, "all methods": {"on_each_member's_sign": {"agree": 2, "disagree": 0}, "on_each_pair's_order": {"agree": 0, "disagree": 1}}, "HSE06-D3(BJ) against r²SCAN+rVV10": {"on_each_member's_sign": {"agree": 2, "disagree": 0}, "on_each_pair's_order": {"agree": 1, "disagree": 0}, "mean_difference": -0.055, "mean_absolute_difference_as_percent_of_the_mean_size": 3.9, "mean_absolute_difference_in_changes_between_members_as_percent_of_their_mean_size": 3.7}, "rev-vdW-DF2 against r²SCAN+rVV10": {"on_each_member's_sign": {"agree": 2, "disagree": 0}, "on_each_pair's_order": {"agree": 1, "disagree": 0}, "mean_difference": -0.045, "mean_absolute_difference_as_percent_of_the_mean_size": 3.2, "mean_absolute_difference_in_changes_between_members_as_percent_of_their_mean_size": 11.1}, "RPBE against r²SCAN+rVV10": {"on_each_member's_sign": {"agree": 2, "disagree": 0}, "on_each_pair's_order": {"agree": 0, "disagree": 1}, "mean_difference": -0.49, "mean_absolute_difference_as_percent_of_the_mean_size": 34.9, "mean_absolute_difference_in_changes_between_members_as_percent_of_their_mean_size": 318.5}, "ωB97M-V on a cluster against r²SCAN+rVV10": {"on_each_member's_sign": {"agree": 2, "disagree": 0}, "on_each_pair's_order": {"agree": 1, "disagree": 0}, "mean_difference": -0.07, "mean_absolute_difference_as_percent_of_the_mean_size": 5.0, "mean_absolute_difference_in_changes_between_members_as_percent_of_their_mean_size": 37.0}}}, {"quantity": "the saddle's energy from the gas, in eV", "methods_and_checks": ["Plane-wave PAW DFT on slabs in VASP 6.6.1, with no zero-point terms. A learned potential proposed the structures, r²SCAN+rVV10 converged them, and any other method is a single point on those. This sort of step missed our check against measurements. Against 4 measured apparent activation energies, of silanes with silica's OH and of water with Al–CH₃, with zero-point terms added, r²SCAN+rVV10 was off by 0.27 eV on average (31% of their mean size), and too low in 2. On the same structures the error was 0.26 eV (30%) in HSE06-D3(BJ), 0.28 eV (33%) in rev-vdW-DF2, 0.48 eV (56%) in RPBE. Of 5 differences over 0.3 eV between those cases, r²SCAN+rVV10 had the right sign in 3, and was off by 0.45 eV (55%) on average. One reference was measured in supercritical CO₂, and one is our slope through two measured rates. No barrier of a metal precursor, or on a nitride, was checked. As a rough test of energies, one molecule's ligand exchanges in r²SCAN+rVV10 released this share of a whole cycle's measured heat, which includes the film's condensation: 72% for Al₂O₃. These checks, and any counts of repeated searches, are from calculations in our DFT code, another code. On our DFT code's structures for 81 cases, VASP's barriers and energies differed from that code's by a mean 0.016 eV in r²SCAN+rVV10 (1.4% of their mean size), by 0.009 eV or less in HSE06-D3(BJ) and RPBE (under 1%), and by 0.031 eV in rev-vdW-DF2 (3%). In the 38 quickest of 64 cases that were repeated whole, r²SCAN+rVV10's values differed by a median 0.013 eV (1%). But three of those searches ended with another path or site, and had values up to fourfold, or 1.5 eV, apart. RPBE has no dispersion term, so can put a state that dispersion binds, as it does a large adsorbed molecule, far too high. The methods' agreement is therefore also counted without it. A value “on a cluster” is a hybrid's on the slab, corrected to the named method on a cluster that is cut from it, and so isn't independent of that hybrid's."], "members": [{"member": "Si(OMe)₄", "r²SCAN+rVV10": -1.52, "HSE06-D3(BJ)": -1.38, "rev-vdW-DF2": -1.37, "RPBE": 0.49, "ωB97M-V on a cluster": -1.39}, {"member": "SiMe(OMe)₃", "r²SCAN+rVV10": -1.28, "HSE06-D3(BJ)": -1.15, "rev-vdW-DF2": -1.15, "RPBE": 0.72, "ωB97M-V on a cluster": -1.15}], "agreement": {"margin": 0.03, "all methods but RPBE and ωB97M-V on a cluster": {"on_each_member's_sign": {"agree": 2, "disagree": 0}, "on_each_pair's_order": {"agree": 1, "disagree": 0}}, "all methods": {"on_each_member's_sign": {"agree": 0, "disagree": 2}, "on_each_pair's_order": {"agree": 1, "disagree": 0}}, "HSE06-D3(BJ) against r²SCAN+rVV10": {"on_each_member's_sign": {"agree": 2, "disagree": 0}, "on_each_pair's_order": {"agree": 1, "disagree": 0}, "mean_difference": 0.135, "mean_absolute_difference_as_percent_of_the_mean_size": 9.6, "mean_absolute_difference_in_changes_between_members_as_percent_of_their_mean_size": 4.2}, "rev-vdW-DF2 against r²SCAN+rVV10": {"on_each_member's_sign": {"agree": 2, "disagree": 0}, "on_each_pair's_order": {"agree": 1, "disagree": 0}, "mean_difference": 0.14, "mean_absolute_difference_as_percent_of_the_mean_size": 10.0, "mean_absolute_difference_in_changes_between_members_as_percent_of_their_mean_size": 8.3}, "RPBE against r²SCAN+rVV10": {"on_each_member's_sign": {"agree": 0, "disagree": 2}, "on_each_pair's_order": {"agree": 1, "disagree": 0}, "mean_difference": 2.0, "mean_absolute_difference_as_percent_of_the_mean_size": 143.2, "mean_absolute_difference_in_changes_between_members_as_percent_of_their_mean_size": 4.2}, "ωB97M-V on a cluster against r²SCAN+rVV10": {"on_each_member's_sign": {"agree": 2, "disagree": 0}, "on_each_pair's_order": {"agree": 1, "disagree": 0}, "mean_difference": 0.13, "mean_absolute_difference_as_percent_of_the_mean_size": 9.3, "mean_absolute_difference_in_changes_between_members_as_percent_of_their_mean_size": 0.0}}}, {"quantity": "the adsorption energy, in eV", "methods_and_checks": ["Plane-wave PAW DFT on slabs in VASP 6.6.1, with no zero-point terms. A learned potential proposed the structures, r²SCAN+rVV10 converged them, and any other method is a single point on those. This sort of step missed our check against measurements. Against 4 measured apparent activation energies, of silanes with silica's OH and of water with Al–CH₃, with zero-point terms added, r²SCAN+rVV10 was off by 0.27 eV on average (31% of their mean size), and too low in 2. On the same structures the error was 0.26 eV (30%) in HSE06-D3(BJ), 0.28 eV (33%) in rev-vdW-DF2, 0.48 eV (56%) in RPBE. Of 5 differences over 0.3 eV between those cases, r²SCAN+rVV10 had the right sign in 3, and was off by 0.45 eV (55%) on average. One reference was measured in supercritical CO₂, and one is our slope through two measured rates. No barrier of a metal precursor, or on a nitride, was checked. As a rough test of energies, one molecule's ligand exchanges in r²SCAN+rVV10 released this share of a whole cycle's measured heat, which includes the film's condensation: 72% for Al₂O₃. These checks, and any counts of repeated searches, are from calculations in our DFT code, another code. On our DFT code's structures for 81 cases, VASP's barriers and energies differed from that code's by a mean 0.016 eV in r²SCAN+rVV10 (1.4% of their mean size), by 0.009 eV or less in HSE06-D3(BJ) and RPBE (under 1%), and by 0.031 eV in rev-vdW-DF2 (3%). In the 38 quickest of 64 cases that were repeated whole, r²SCAN+rVV10's values differed by a median 0.013 eV (1%). But three of those searches ended with another path or site, and had values up to fourfold, or 1.5 eV, apart. RPBE has no dispersion term, so can put a state that dispersion binds, as it does a large adsorbed molecule, far too high. The methods' agreement is therefore also counted without it. A value “on a cluster” is a hybrid's on the slab, corrected to the named method on a cluster that is cut from it, and so isn't independent of that hybrid's."], "members": [{"member": "Si(OMe)₄", "r²SCAN+rVV10": -1.9, "HSE06-D3(BJ)": -1.91, "rev-vdW-DF2": -1.76, "RPBE": -0.13, "ωB97M-V on a cluster": -1.86}, {"member": "SiMe(OMe)₃", "r²SCAN+rVV10": -1.85, "HSE06-D3(BJ)": -1.9, "rev-vdW-DF2": -1.79, "RPBE": -0.49, "ωB97M-V on a cluster": -1.91}], "agreement": {"margin": 0.03, "all methods but RPBE and ωB97M-V on a cluster": {"on_each_member's_sign": {"agree": 2, "disagree": 0}, "on_each_pair's_order": {"agree": 0, "disagree": 0, "too_close_to_tell": 1}}, "all methods": {"on_each_member's_sign": {"agree": 2, "disagree": 0}, "on_each_pair's_order": {"agree": 0, "disagree": 1}}, "HSE06-D3(BJ) against r²SCAN+rVV10": {"on_each_member's_sign": {"agree": 2, "disagree": 0}, "on_each_pair's_order": {"agree": 0, "disagree": 0, "too_close_to_tell": 1}, "mean_difference": -0.03, "mean_absolute_difference_as_percent_of_the_mean_size": 1.6, "mean_absolute_difference_in_changes_between_members_as_percent_of_their_mean_size": 80.0}, "rev-vdW-DF2 against r²SCAN+rVV10": {"on_each_member's_sign": {"agree": 2, "disagree": 0}, "on_each_pair's_order": {"agree": 0, "disagree": 0, "too_close_to_tell": 1}, "mean_difference": 0.1, "mean_absolute_difference_as_percent_of_the_mean_size": 5.3, "mean_absolute_difference_in_changes_between_members_as_percent_of_their_mean_size": 160.0}, "RPBE against r²SCAN+rVV10": {"on_each_member's_sign": {"agree": 2, "disagree": 0}, "on_each_pair's_order": {"agree": 0, "disagree": 1}, "mean_difference": 1.56, "mean_absolute_difference_as_percent_of_the_mean_size": 83.5, "mean_absolute_difference_in_changes_between_members_as_percent_of_their_mean_size": 820.0}, "ωB97M-V on a cluster against r²SCAN+rVV10": {"on_each_member's_sign": {"agree": 2, "disagree": 0}, "on_each_pair's_order": {"agree": 0, "disagree": 1}, "mean_difference": -0.01, "mean_absolute_difference_as_percent_of_the_mean_size": 2.7, "mean_absolute_difference_in_changes_between_members_as_percent_of_their_mean_size": 200.0}}}, {"quantity": "the reaction energy, in eV", "methods_and_checks": ["Plane-wave PAW DFT on slabs in VASP 6.6.1, with no zero-point terms. A learned potential proposed the structures, r²SCAN+rVV10 converged them, and any other method is a single point on those. This sort of step missed our check against measurements. Against 4 measured apparent activation energies, of silanes with silica's OH and of water with Al–CH₃, with zero-point terms added, r²SCAN+rVV10 was off by 0.27 eV on average (31% of their mean size), and too low in 2. On the same structures the error was 0.26 eV (30%) in HSE06-D3(BJ), 0.28 eV (33%) in rev-vdW-DF2, 0.48 eV (56%) in RPBE. Of 5 differences over 0.3 eV between those cases, r²SCAN+rVV10 had the right sign in 3, and was off by 0.45 eV (55%) on average. One reference was measured in supercritical CO₂, and one is our slope through two measured rates. No barrier of a metal precursor, or on a nitride, was checked. As a rough test of energies, one molecule's ligand exchanges in r²SCAN+rVV10 released this share of a whole cycle's measured heat, which includes the film's condensation: 72% for Al₂O₃. These checks, and any counts of repeated searches, are from calculations in our DFT code, another code. On our DFT code's structures for 81 cases, VASP's barriers and energies differed from that code's by a mean 0.016 eV in r²SCAN+rVV10 (1.4% of their mean size), by 0.009 eV or less in HSE06-D3(BJ) and RPBE (under 1%), and by 0.031 eV in rev-vdW-DF2 (3%). In the 38 quickest of 64 cases that were repeated whole, r²SCAN+rVV10's values differed by a median 0.013 eV (1%). But three of those searches ended with another path or site, and had values up to fourfold, or 1.5 eV, apart. RPBE has no dispersion term, so can put a state that dispersion binds, as it does a large adsorbed molecule, far too high. The methods' agreement is therefore also counted without it. A value “on a cluster” is a hybrid's on the slab, corrected to the named method on a cluster that is cut from it, and so isn't independent of that hybrid's."], "members": [{"member": "Si(OMe)₄", "r²SCAN+rVV10": -0.86, "HSE06-D3(BJ)": -0.98, "rev-vdW-DF2": -0.8, "RPBE": -0.21}, {"member": "SiMe(OMe)₃", "r²SCAN+rVV10": -0.83, "HSE06-D3(BJ)": -0.94, "rev-vdW-DF2": -0.78, "RPBE": -0.22}], "agreement": {"margin": 0.03, "all methods but RPBE": {"on_each_member's_sign": {"agree": 2, "disagree": 0}, "on_each_pair's_order": {"agree": 0, "disagree": 0, "too_close_to_tell": 1}}, "all methods": {"on_each_member's_sign": {"agree": 2, "disagree": 0}, "on_each_pair's_order": {"agree": 0, "disagree": 0, "too_close_to_tell": 1}}, "HSE06-D3(BJ) against r²SCAN+rVV10": {"on_each_member's_sign": {"agree": 2, "disagree": 0}, "on_each_pair's_order": {"agree": 0, "disagree": 0, "too_close_to_tell": 1}, "mean_difference": -0.115, "mean_absolute_difference_as_percent_of_the_mean_size": 13.6, "mean_absolute_difference_in_changes_between_members_as_percent_of_their_mean_size": 33.3}, "rev-vdW-DF2 against r²SCAN+rVV10": {"on_each_member's_sign": {"agree": 2, "disagree": 0}, "on_each_pair's_order": {"agree": 0, "disagree": 0, "too_close_to_tell": 1}, "mean_difference": 0.055, "mean_absolute_difference_as_percent_of_the_mean_size": 6.5, "mean_absolute_difference_in_changes_between_members_as_percent_of_their_mean_size": 33.3}, "RPBE against r²SCAN+rVV10": {"on_each_member's_sign": {"agree": 2, "disagree": 0}, "on_each_pair's_order": {"agree": 0, "disagree": 0, "too_close_to_tell": 1}, "mean_difference": 0.63, "mean_absolute_difference_as_percent_of_the_mean_size": 74.6, "mean_absolute_difference_in_changes_between_members_as_percent_of_their_mean_size": 133.3}}}]}